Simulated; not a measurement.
{"formula": "RuSb2", "space_group": "Pnnm", "property": "sound speeds, the Debye temperature, and rough estimates of the thermal conductivity", "method": {"name": "Christoffel's equation for sound, starting from the crystal as relaxed in r²SCAN", "program": "VASP 6.6.1", "run_in": "r²SCAN", "by_quantity": ["Debye temperature, longitudinal speed of sound, transverse speed of sound: r²SCAN, from the elastic constants"], "in_general": "The elastic constants, from strained cells in the ground state's own method, give the speeds and the Debye temperature. Cahill's model gives the conductivity of a glass, and Slack's formula a rough one for the crystal, with no scattering calculated and the anharmonicity guessed from Poisson's ratio. In our test on 51 measured crystals, with r²SCAN's elastic constants, Slack's was typically off by a factor of 2.6, either way. The ground state's own program gives the stresses. Our own scripts fit the elastic constants to them, and apply the published formulas."}, "values": {"longitudinal_sound_speed_of_a_polycrystal_in_km/s": 5.26, "shear_sound_speed_of_a_polycrystal_in_km/s": 3.16, "Debye_mean_of_the_sound_speeds_in_km/s": 3.45, "highest_sound_speed_in_any_direction_in_km/s": 5.92, "lowest_sound_speed_in_any_direction_in_km/s": 2.45, "acoustic_impedance_of_a_polycrystal_in_MRayl": 46.6, "Debye_temperature_from_the_elastic_constants_in_K": 370, "least_lattice_thermal_conductivity_at_300_K_by_Cahill's_model_in_W/(m_K)": 0.76, "lattice_thermal_conductivity_at_300_K_by_Slack's_formula_in_W/(m_K)": 28.7}, "structure": {"cell": {"a": 5.982, "b": 6.716, "c": 3.217}, "sites": [["Ru", "2a", 0, 0, 0], ["Sb", "4g", 0.1827, 0.3588, 0]], "relaxed_in": "r²SCAN", "starting_structure": "a measured one from the Crystallography Open Database"}, "notes_on_the_results": {"notes": ["Sound, from the elastic constants by VASP's r²SCAN: in a polycrystal 5.26 km/s lengthwise and 3.16 in shear, from a bulk modulus of 127 GPa, a shear modulus of 88.2 GPa and a density of 8.86 g/cm³. Its acoustic impedance is 46.6 MRayl.", "The three waves' speeds in km/s are 5.30, 3.73 and 3.39 along a; 5.84, 3.73 and 2.45 along b; 4.82, 3.39 and 2.45 along c. Over all directions they range from 2.45 to 5.92.", "Debye temperature: 370 K, from a mean speed of 3.45 km/s, which is over the single crystal's directions and weights the slowest waves most.", "Cahill's model gives 0.76 W/(m K) at 300 K for the conductivity that its lattice would have as a glass, which is roughly the least that it could have.", "Slack's formula gives 29 W/(m K) at 300 K, for 6 atoms in the primitive cell and a Grüneisen parameter of 1.36, which is only guessed from Poisson's ratio, 0.22. No scattering of phonons was calculated."]}, "run_times": {"this_calculation": ["The learned potential PET-OMat, finite-difference Hessian to precondition DFT's relaxation, 6 runs (6 atoms): 9 to 11 s each on 4 vCPUs, summing to 57 s.", "VASP, r²SCAN relaxation in a fixed cell for the elastic constants, 6 runs (6 atoms, 2,520 k-points, 3 steps): 29 to 41 min each on 32 vCPUs, summing to 3.5 h.", "Together these used 114 vCPU-hours."]}}